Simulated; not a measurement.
{"formula": "Sc6InGa", "space_group": "P4/mmm", "property": "optical response and colour of a metal", "method": {"name": "r²SCAN", "program": "dft", "known_error": "In our tests on 21 metals, its reflectance near 633 nm missed the measured one by 4 percentage points in the median, but by 19 to 28 in copper, TiN and AuAl₂, and in an earlier test by 38 in VN."}, "notes": ["The spectrum is that of independent particles, without local fields or spin–orbit coupling. The free electrons' damping isn't calculated, but taken as 0.1 eV. The transitions between bands are smeared by 0.1 eV, and their lifetimes, which would smooth peaks and dips, are left out.", "A reflectance is a flat surface's at normal incidence, and the colour is that of its mirror reflection in daylight. They and ε are means over polarisations. The film is free-standing and has that mean ε, and the sunlight is AM1.5G. The sphere is far smaller than the wavelength, and a value for a range is a mean over photon energy. The dip is the lowest clear local minimum from 390 to 750 nm, and its place is only rough.", "These are the figures of the magnetic order that is given, and can change much with that order. The plasma energy and colour can be far off if the moments are false.", "The lowest plasmon is taken as the first energy at which ε₁ rises through zero with an ε₂ under 2, or under 5 if that zero is sharp. The strongest peak of energy loss can lie far higher. Over 8 eV ε₁ often grazes zero, so the plasmon can be many eV wide, and another zero could have counted. Its energy hasn't been tested against measurement.", "The remaining notes are on the crystal's structure and ground state.", "r²SCAN can give a metal moments that are too large, or that the real one lacks, and can choose the wrong order."], "structure": {"cell": {"a": 4.459, "c": 8.911}, "sites": [["Sc", "1a", 0, 0, 0], ["Sc", "1b", 0, 0, 0.5], ["Sc", "4i", 0, 0.5, 0.2574], ["In", "1c", 0.5, 0.5, 0], ["Ga", "1d", 0.5, 0.5, 0.5]], "relaxed_in": "r²SCAN", "starting_structure": "a calculated one from the Alexandria database"}, "values": {"unscreened_plasma_energy_of_free_electrons_eV": 2.66, "polarisation_of_plasmon_and_onset": "none, as they are those of the mean ε", "lowest_plasmon_eV": 13.25, "interband_onset_eV": null, "reflectance_percent": {"450 nm": 36, "550 nm": 54, "633 nm": 60, "650 nm": 60}, "permittivity_at_633_nm": {"ε1": -6.7, "ε2": 17}, "dip_in_reflectance": {"wavelength_nm": 460, "reflectance_percent": 36}, "interband_ε2": {"0.5 eV": 53, "0.75 eV": 35, "1 eV": 30, "1.25 eV": 31, "1.5 eV": 26, "2 eV": 16, "3 eV": 9.0, "5 eV": 9.2}, "plasmonic_quality_−ε1/ε2_at_633_nm": 0.4, "colour_CIELAB": {"L*": 78, "a*": 2, "b*": 18, "C*": 18}, "sunlight_absorbed_by_an_opaque_piece_percent": 44, "daylight_through_a_10_nm_film_percent": 37, "width_of_hyperbolic_range_eV": 0.0, "absorption_of_a_small_sphere_in_water_um2_per_um3": {"400 to 700 nm": 24, "700 to 1350 nm": 5.2}, "mean_interband_ε2_from_800_to_2500_nm": 34}, "ground_state": {"method": "r²SCAN", "program": "dft", "energy_above_hull_meV_per_atom": 39, "magnetic_order": "ferromagnetic"}, "notes_on_the_results": {"notes": ["The free electrons' plasma energy is 2.66 eV (2.7 across c and 2.6 along c). The mean ε₁ first rises through zero at 0.79 eV, but with an ε₂ of 35 that is too damped to count as a plasmon. The lowest zero that is sharp, or has little loss, is the plasmon at 13.25 eV.", "Up to 8 eV, the mean ε₂ of the transitions between bands has local peaks of 10 at 3.4 eV and 11 at 5.2 eV. It is already over 1 at 0.3 eV, the lowest energy that is looked at, so no onset is given. A clear window, in which it stays under 1 just above the plasmon, is looked for only where the plasmon lies under 5 eV.", "Between 0.5 and 5 eV, a small sphere of it in water absorbs with its most prominent peak at 4.36 eV, where its cross-section for each volume is 61 μm² per μm³ and ε is −0.64 + 6.3i for the polarisation that absorbs most. The sphere's plasmon needs ε₁ near −3.5 and a small ε₂.", "From 5.16 eV to 5.22 eV, ε₁ is negative for one polarisation and positive for another. But to count as hyperbolic it has to be larger in size than ε₂ in both, and no such range is 0.05 eV wide. Within that stretch it comes nearest at 5.19 eV, where ε is 0.65 + 11i across c and −0.62 + 11i along c."]}, "run_times": {"this_property": ["r²SCAN single point with independent-particle optics (8 atoms, 512 k-points, 131 bands, k·p interpolation between the k-points, spin-polarised): 2.9 min on 4 vCPUs (Intel Xeon)."]}}